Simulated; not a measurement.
{"formula": "La2Cu4AuSi3", "space_group": "P-4m2", "property": "Mössbauer parameters", "of": {"nucleus": "197Au"}, "method": {"name": "r²SCAN", "program": "dft", "known_error": "Those of linear gold(I) were 11 to 38% too small, and those of square-planar gold(III) up to 1.9 mm/s off, most of all where the measured one is near zero."}, "notes": ["Spin–orbit coupling is left out, which can move the gradients at and beside Au. In our tests it moved some heavy elements' by next to nothing, and Bi's in Bi₂Se₃ by over half.", "The line was fitted to shifts from −1.47 to +2.45 mm/s, so one outside that range may be further off."], "values": {"sites": {"Au": {"isomer_shift_mm_per_s": null, "quadrupole_splitting_mm_per_s": 2.77, "Vzz_1e21_V_per_m2": 26.1, "asymmetry": 0, "Vzz_axis": "along c"}}}, "structure": {"cell": {"a": 4.223, "c": 9.904}, "sites": [["La", "2g", 0, 0.5, 0.2418], ["Cu", "1a", 0, 0, 0], ["Cu", "1b", 0.5, 0.5, 0], ["Cu", "2g", 0, 0.5, 0.6378], ["Au", "1c", 0.5, 0.5, 0.5], ["Si", "1d", 0, 0, 0.5], ["Si", "2g", 0, 0.5, 0.8757]], "relaxed_in": "r²SCAN", "starting_structure": "a calculated one from the Alexandria database"}, "ground_state": {"method": "r²SCAN", "program": "dft", "energy_above_hull_meV_per_atom": 70, "magnetic_order": "none"}, "notes_on_the_results": {"notes": ["The parameters are for atoms at rest. Velocities are for the γ ray of 77.3 keV. The splitting has the sign of eQVzz, for the ground level's tabulated quadrupole moment Q of +547 mb (Stone, IAEA, INDC(NDS)-0833, 2021).", "At Au the isomer shift comes out as +3.99 mm/s.", "By Löwdin's projections in the DFT code, Au's d orbitals hold 9.66 electrons, and dxy + dx²−y² − (dxz + dyz)/2 − dz² is 0.00, with z along the axis of Vzz. These counts move charge from anions to cations, so they compare only between sites with like neighbours, and to about 0.03 electron. A positive imbalance makes Vzz more positive, but uneven p orbitals, which aren't counted, often outweigh it.", "The isomer shift is against a source in Pt, from the density at the nucleus by a straight line that is fitted to the measured shifts of 12 sites. It misses those by nearly a fifth of their range, so the shift isn't given as a value."]}, "run_times": {"this_property": ["r²SCAN single point with electric field gradients (10 atoms, 2,250 k-points): 2.3 min on 4 vCPUs (Intel Xeon).", "r²SCAN single point with electric field gradients on a coarser k-mesh as a check (10 atoms, 1,024 k-points): 46 s on 4 vCPUs (Intel Xeon).", "r²SCAN single point (10 atoms, 486 k-points): 87 s on 4 vCPUs (Intel Xeon).", "Together these used 18 vCPU-minutes."]}}